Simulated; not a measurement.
{"film": "amorphous Ga–Zn oxide (Ga:Zn = 5:1)", "defect": "one added H", "method": "Plane-wave PAW DFT in VASP 6.6.1, with the potentials In_d, Ga_d_GW, Zn, O and H, at 450 eV, in a periodic amorphous cell of about 72 metal atoms, made self-consistent at the one k-point (¼, ¼, ¼). Each run begins with a rough one in PBEsol, which in a charged cell gives a BRMIX warning, as it starts from neutral atoms. Every run is a single point at a structure that r²SCAN relaxed in our DFT code, in a cell that a learned potential had quenched. A defect's structure is a minimum from a search about one site. It needn't be the lowest there, nor its charge the stable one. The cell has one defect for about 100 O, and a uniform background cancels any charge. Its O are matched to the perfect film's by the least movement, which also names any vacant site, and a distance from the defect is from the nearest of that site and its H. r²SCAN and LAK are meta-GGAs, and HSE06 is a screened hybrid. A shift is a core electron's binding energy, as XPS sees it, less its element's mean in the perfect cell. An initial-state shift has no hole, and is that of the depth of r²SCAN's 1s level, for the metals too. A shift with the hole comes from the cost in total energy of taking an electron from one atom's O 1s, In 3d, Ga 2p or Zn 2p shell and out of the cell, while the valence electrons relax, without spin, and the atoms and the other core electrons are held. That cost less the 1s level's depth is set against its mean over eight O, or two atoms of that metal, drawn at random from the perfect cell, and the difference is added to the initial-state shift. A defect's cell is aligned with the perfect one on the levels of the half of the atoms that lie furthest from the defect. The atoms described are any hydroxyl's O, the nearest metal to any H on metal and, where electrons are trapped, the nearby metal or pair of metals whose spheres gain most s electrons in r²SCAN. Beside an H, those must also match the metals that hold the electrons in our DFT code. If that leaves no O or no metal, the most changed one is added, which is that within 4 Å whose 1s level the defect moves most, up or down. In, Ga and Zn count as bonded to O within 2.65, 2.35 and 2.5 Å, and to H within 2.45, 2.2 and 2.25, and H to O within 1.3.", "film's_making": "The film is modelled by 8 cubic, periodic and stoichiometric cells of 174 atoms, with no surface and no hydrogen of their own. A learned potential cooled each from a melt, at 10 K/ps from 1,900 to 700 K, at no pressure. r²SCAN relaxed the cells to zero pressure, though a cube keeps a shear stress of about 1 GPa, and aged them: it put a vacancy (neutral, and +2) or a proton at each O, or a hydride beside each metal atom, relaxed, undid that and relaxed again, and kept any form that was over 0.04 eV lower with no O–O or metal–metal bond. A wider search can still find lower ones. A sputtered or ALD film isn't made so, and its structure may differ.", "known_errors": "An initial-state shift can have the wrong sign beside a defect: in our first 450 or so defects, r²SCAN's hole added 0.4 to 1.0 eV at a hydroxyl, and took 0.3 to 1.0 eV from a metal with trapped electrons, 0.2 ± 0.1 from a hydride's metal and 0.1 ± 0.2 from an O beside a vacancy. Beside a charged defect that was alone, with no free carriers, the shifts would be roughly 0.2 eV higher for each positive charge and lower for each negative one, which can be 100% of them, and that isn't added. The few drawn atoms leave the zero of the shifts with a hole unsure by about 0.04 eV, or 8% of a shift of 0.5 eV. In five defects' cells, a cutoff of 600 eV or four k-points moved r²SCAN's shifts by at most 0.01 eV, or 2% of their mean size. Between gases, such shifts were within about 5% of those of PySCF with all electrons, though each metal had only two or three gases. No larger cell was tried, and no second code has repeated a film.", "lab_check": "Against hydroxyls' measured O 1s shifts in eight crystalline hydroxides and oxyhydroxides, r²SCAN's were 14% (0.16 eV) off on average, mostly too small, which passes our bar of 25%. LAK's and HSE06's were 12% off. In amorphous InGaZnO₄, ZnGa₂O₄ and ZnAl₂O₄, seven separations of O 1s from a metal's line, less the same in that metal's own oxide, were 92% (0.23 eV) off in r²SCAN, which misses that bar, though the sources themselves scatter by 0.1 to 0.3 eV. The shifts of metal–metal bonds in GaSe and InSe had the right sign and were 33% too small, but are too few for a test. No shift at a vacancy or a hydride was checked.", "series": "XPS shifts: added H atoms in amorphous Ga–Zn oxide (Ga:Zn = 5:1)", "cell": {"name": "cell 8, site 133", "atoms_with_no_defect": "Ga60 Zn12 O102", "side_Å": 12.8, "film's_density_g/cm³": 5.2}, "charge": "−1", "hydrogen_is": "H on metal", "atoms_within_4_Å_of_the_defect_or_described_below,_by_their_numbers_in_this_cell,_xyz_in_Å": "H 174: 0.00 0.00 0.00; Ga 51: 0.84 0.39 1.38; Ga 20: -0.46 -1.80 0.21; O 122: -0.38 -1.43 -1.68; O 78: 0.95 -1.53 1.51; O 133: -0.80 1.46 1.70; O 168: 2.32 1.17 0.53; Ga 52: 0.72 -0.25 -2.55; O 106: -1.93 -1.37 1.35; O 155: 1.12 1.46 -2.03; Ga 25: -2.32 0.50 2.24; Ga 37: -0.93 3.13 0.83; O 93: 1.49 0.70 3.16; Ga 18: -1.99 -1.68 -2.53; O 123: -0.68 -3.64 0.06; O 149: 2.30 -1.16 -2.66; Ga 19: 2.92 1.69 -1.57; Ga 40: 0.04 3.09 -2.21; O 75: 0.23 3.77 -0.48; O 103: -2.95 -2.33 -1.13; O 119: -1.60 2.44 -2.65; O 142: -2.65 2.99 0.09", "about_this_form": ["This form came from a search for H on metal, which usually isn't the lowest at this charge: in r²SCAN a hydroxyl beside a metal–metal bond is often lower."], "atoms": [{"line": "O 1s of atom 78", "is": "the most changed O within 4 Å", "neighbours_(and_how_many_O_each_metal_has)": "Ga at 1.88 Å (5 O), Ga at 1.93 Å (4 O), Ga at 1.94 Å (4 O)", "from_the_defect_Å": 2.35, "in_the_perfect_film": "Ga at 1.86 Å (4 O), Ga at 1.94 Å (4 O), Ga at 1.96 Å (5 O)", "moved_from_there_Å": 0.23, "initial-state_shift_in_r²SCAN_eV": -0.24, "of_which_the_change_from_the_perfect_film_eV": -0.63, "shift_with_the_hole_eV": {"r²SCAN": -0.36, "LAK": -0.34, "HSE06": -0.39}}, {"line": "Ga 2p of atom 51", "is": "the nearest metal to an H on metal", "neighbours": "O at 1.88, 1.92, 1.93 and 1.98 Å; H at 1.66 Å; nearest metal Ga at 2.80 Å", "from_the_defect_Å": 1.66, "in_the_perfect_film": "O at 1.83, 1.85, 1.86 and 1.89 Å; nearest metal Ga at 3.03 Å", "moved_from_there_Å": 0.22, "initial-state_shift_in_r²SCAN_eV": -0.12, "of_which_the_change_from_the_perfect_film_eV": -0.32, "shift_with_the_hole_eV": {"r²SCAN": -0.31, "LAK": -0.25, "HSE06": -0.31}}], "other_atoms_within_4_Å": {"columns": "the atom (and its neighbours), its distance from the defect in Å, its initial-state shift in r²SCAN, and the change in that from the perfect film, in eV", "rows": ["Ga 20 (4 O and 1 H, was 4 O) 1.87 -0.04 -0.09", "O 122 (Ga3) 2.24 0.12 -0.42", "O 133 (Ga3) 2.38 0.23 -0.58", "O 168 (Ga4) 2.66 -0.23 -0.10", "Ga 52 (4 O) 2.66 0.01 -0.08", "O 106 (Ga3Zn) 2.73 0.01 -0.06", "O 155 (Ga3) 2.74 0.04 -0.02", "Ga 25 (5 O) 3.26 0.26 -0.14", "Ga 37 (4 O) 3.37 0.11 -0.10", "O 93 (Ga3) 3.56 -0.04 -0.11", "Ga 18 (4 O) 3.63 -0.10 -0.34", "O 123 (Ga3, was Ga2) 3.70 -0.72 0.01", "O 149 (Ga2Zn) 3.71 -0.11 -0.18", "Ga 19 (5 O) 3.72 -0.21 0.02", "Ga 40 (5 O) 3.80 -0.09 0.02", "O 75 (Ga3) 3.81 0.01 -0.05", "O 103 (Ga2Zn) 3.92 -0.08 -0.26", "O 119 (Ga2Zn) 3.94 -0.42 0.01", "O 142 (Ga2Zn) 4.00 0.03 -0.02"]}, "initial-state_shifts_in_r²SCAN_of_the_cell's_102_O": {"mean_change_from_the_perfect_film_of_the_13_within_4_Å_eV": -0.19, "greatest_eV": {"here": 0.74, "at_the_same_sites_in_the_perfect_film": 0.9}, "number_over_+0.8_eV": {"here": 0, "at_the_same_sites_in_the_perfect_film": 2}}, "rough_addition_to_the_shifts_beside_the_defect_if_it_were_alone,_with_no_background_or_free_carriers,_as_a_point_charge_in_the_film's_calculated_static_permittivity_eV": -0.24, "mean_seconds_for_one_hole_on_16_vCPUs,_with_the_last_two_starting_from_r²SCAN's_orbitals": {"the start in PBEsol": 262, "r²SCAN": 311, "LAK": 358, "HSE06": 3102}, "run_times": ["r²SCAN ground state, with core levels and field gradients, in VASP, 2 runs (174 to 175 atoms): 738 to 838 s each on 16 vCPUs (AMD EPYC, Intel Xeon).", "single points with a core hole in r²SCAN, then LAK, then HSE06, in VASP, 2 runs (175 atoms): 4,019 to 4,052 s each on 16 vCPUs (Intel Xeon).", "LAK ground state, with core levels and field gradients, in VASP (175 atoms): 755 s on 16 vCPUs (AMD EPYC).", "HSE06 ground state, with core levels and field gradients, in VASP (175 atoms): 3,482 s on 16 vCPUs (AMD EPYC)."]}